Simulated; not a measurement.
{"series": "Core levels of the products of the adsorption of the compounds M(NMe2)4 on hydroxylated monoclinic HfO₂(-111), with 2.3 terminal OH and 2.3 bridging OH per nm²", "what_changes": "the central atom M", "about": "These values are gathered from the members' own records, and the series may have further members that aren't given here. A pair of members is compared in the methods that have both. The methods disagree on it if two put it in opposite orders, each by more than any stated margin, and it's otherwise too close to tell if one is within that margin. Signs are counted likewise. A percentage is null where the mean size is within the margin. Agreement between methods doesn't show that they're right.", "quantities": [{"quantity": "shift of the named atom's line from the free molecule's, in eV", "methods_and_checks": ["Plane-wave PAW DFT in VASP 6.6.1, as the difference of total energies with and without a core hole, corrected on a surface for the hole's periodic images. Each functional takes the same structure, which r²SCAN+rVV10 in our DFT code relaxed, mostly from a learned potential's proposal. Each element's binding energies are tied to one measured line, so the functionals' agreement on their size shows little, and it's their changes between members that test them. The runs have a frozen core, and on our test molecules r²SCAN's 2p shifts of Al, Si, P and S were on average 6 to 7% larger than all-electron PySCF's, by up to 0.6 eV, and some metals' were off by as large a share or more. A small shift whose initial- and final-state parts nearly cancel can be off by a larger one. A member with unlike atoms of an element gives the sort that its note names. Unless the quantity names an element, that atom can be of another element from one member to the next, as the one that binds comes first. Outside metals each face has its own zero, its vacuum level, so a change of binding energy between faces includes that of their potentials, and spectra wouldn't show it as it stands. Members can differ in their site and coverage, and their own records have the known errors."], "members": [{"member": "Zr(NMe2)4", "note": "3d5/2 of Zr in C6H18N3Zr, bonded to 3 N, and to 2 O of the surface; counted from free Zr(NMe2)4's Zr bonded to 4 N; its sort is unchecked against measurements", "r²SCAN": 0.55, "HSE06": 0.56, "PBEsol": 0.53}, {"member": "Sn(NMe2)4", "note": "3d5/2 of Sn in C8H25N4Sn, bonded to 4 N, and to 2 O of the surface; counted from free Sn(NMe2)4's Sn bonded to 4 N; its sort is unchecked against measurements", "r²SCAN": 0.47, "HSE06": 0.55, "PBEsol": 0.32}, {"member": "Hf(NMe2)4", "note": "4f7/2 of Hf in C6H18HfN3, bonded to 3 N, and to 2 O of the surface; counted from free Hf(NMe2)4's Hf bonded to 4 N; its sort is unchecked against measurements", "r²SCAN": 0.39, "HSE06": 0.38, "PBEsol": 0.36}], "agreement": {"margin": 0.1, "all methods": {"on_each_member's_sign": {"agree": 3, "disagree": 0}, "on_each_pair's_order": {"agree": 1, "disagree": 0, "too_close_to_tell": 2}}, "HSE06 against r²SCAN": {"on_each_member's_sign": {"agree": 3, "disagree": 0}, "on_each_pair's_order": {"agree": 1, "disagree": 0, "too_close_to_tell": 2}, "mean_difference": 0.0267, "mean_absolute_difference_as_percent_of_the_mean_size": 7.1, "mean_absolute_difference_in_changes_between_members_as_percent_of_their_mean_size": 56.3}, "PBEsol against r²SCAN": {"on_each_member's_sign": {"agree": 3, "disagree": 0}, "on_each_pair's_order": {"agree": 1, "disagree": 0, "too_close_to_tell": 2}, "mean_difference": -0.0667, "mean_absolute_difference_as_percent_of_the_mean_size": 14.2, "mean_absolute_difference_in_changes_between_members_as_percent_of_their_mean_size": 81.2}}}, {"quantity": "N 1s binding energy from the clean face's vacuum level, in eV", "methods_and_checks": ["Plane-wave PAW DFT in VASP 6.6.1, as the difference of total energies with and without a core hole, corrected on a surface for the hole's periodic images. Each functional takes the same structure, which r²SCAN+rVV10 in our DFT code relaxed, mostly from a learned potential's proposal. Each element's binding energies are tied to one measured line, so the functionals' agreement on their size shows little, and it's their changes between members that test them. The runs have a frozen core, and on our test molecules r²SCAN's 2p shifts of Al, Si, P and S were on average 6 to 7% larger than all-electron PySCF's, by up to 0.6 eV, and some metals' were off by as large a share or more. A small shift whose initial- and final-state parts nearly cancel can be off by a larger one. A member with unlike atoms of an element gives the sort that its note names. Unless the quantity names an element, that atom can be of another element from one member to the next, as the one that binds comes first. Outside metals each face has its own zero, its vacuum level, so a change of binding energy between faces includes that of their potentials, and spectra wouldn't show it as it stands. Members can differ in their site and coverage, and their own records have the known errors."], "members": [{"member": "Zr(NMe2)4", "note": "1s of N in C6H18N3Zr, bonded to 2 C and Zr, and to Hf of the surface; its sort is unchecked against measurements", "r²SCAN": 403.02, "HSE06": 403.11, "PBEsol": 403.16}, {"member": "Sn(NMe2)4", "note": "1s of N in C8H25N4Sn, bonded to 2 C and Sn, and to Hf of the surface; its sort is unchecked against measurements", "r²SCAN": 403.36, "HSE06": 403.46, "PBEsol": 403.49}, {"member": "Hf(NMe2)4", "note": "1s of N in C6H18HfN3, bonded to 2 C and Hf, and to Hf of the surface; its sort is unchecked against measurements", "r²SCAN": 403.06, "HSE06": 403.16, "PBEsol": 403.2}], "agreement": {"margin": 0.1, "all methods": {"on_each_member's_sign": {"agree": 3, "disagree": 0}, "on_each_pair's_order": {"agree": 2, "disagree": 0, "too_close_to_tell": 1}}, "HSE06 against r²SCAN": {"on_each_member's_sign": {"agree": 3, "disagree": 0}, "on_each_pair's_order": {"agree": 2, "disagree": 0, "too_close_to_tell": 1}, "mean_difference": 0.0967, "mean_absolute_difference_as_percent_of_the_mean_size": 0.0, "mean_absolute_difference_in_changes_between_members_as_percent_of_their_mean_size": 2.9}, "PBEsol against r²SCAN": {"on_each_member's_sign": {"agree": 3, "disagree": 0}, "on_each_pair's_order": {"agree": 2, "disagree": 0, "too_close_to_tell": 1}, "mean_difference": 0.137, "mean_absolute_difference_as_percent_of_the_mean_size": 0.0, "mean_absolute_difference_in_changes_between_members_as_percent_of_their_mean_size": 2.9}}}, {"quantity": "C 1s binding energy from the clean face's vacuum level, in eV", "methods_and_checks": ["Plane-wave PAW DFT in VASP 6.6.1, as the difference of total energies with and without a core hole, corrected on a surface for the hole's periodic images. Each functional takes the same structure, which r²SCAN+rVV10 in our DFT code relaxed, mostly from a learned potential's proposal. Each element's binding energies are tied to one measured line, so the functionals' agreement on their size shows little, and it's their changes between members that test them. The runs have a frozen core, and on our test molecules r²SCAN's 2p shifts of Al, Si, P and S were on average 6 to 7% larger than all-electron PySCF's, by up to 0.6 eV, and some metals' were off by as large a share or more. A small shift whose initial- and final-state parts nearly cancel can be off by a larger one. A member with unlike atoms of an element gives the sort that its note names. Unless the quantity names an element, that atom can be of another element from one member to the next, as the one that binds comes first. Outside metals each face has its own zero, its vacuum level, so a change of binding energy between faces includes that of their potentials, and spectra wouldn't show it as it stands. Members can differ in their site and coverage, and their own records have the known errors."], "members": [{"member": "Zr(NMe2)4", "note": "1s of C in C6H18N3Zr, bonded to 3 H and N; its sort is unchecked against measurements", "r²SCAN": 290.72, "HSE06": 290.76, "PBEsol": 290.69}, {"member": "Sn(NMe2)4", "note": "1s of C in C8H25N4Sn, bonded to 3 H and N; its sort is unchecked against measurements", "r²SCAN": 290.56, "HSE06": 290.62, "PBEsol": 290.49}, {"member": "Hf(NMe2)4", "note": "1s of C in C6H18HfN3, bonded to 3 H and N; its sort is unchecked against measurements", "r²SCAN": 290.63, "HSE06": 290.66, "PBEsol": 290.6}], "agreement": {"margin": 0.1, "all methods": {"on_each_member's_sign": {"agree": 3, "disagree": 0}, "on_each_pair's_order": {"agree": 1, "disagree": 0, "too_close_to_tell": 2}}, "HSE06 against r²SCAN": {"on_each_member's_sign": {"agree": 3, "disagree": 0}, "on_each_pair's_order": {"agree": 1, "disagree": 0, "too_close_to_tell": 2}, "mean_difference": 0.0433, "mean_absolute_difference_as_percent_of_the_mean_size": 0.0, "mean_absolute_difference_in_changes_between_members_as_percent_of_their_mean_size": 18.7}, "PBEsol against r²SCAN": {"on_each_member's_sign": {"agree": 3, "disagree": 0}, "on_each_pair's_order": {"agree": 1, "disagree": 0, "too_close_to_tell": 2}, "mean_difference": -0.0433, "mean_absolute_difference_as_percent_of_the_mean_size": 0.0, "mean_absolute_difference_in_changes_between_members_as_percent_of_their_mean_size": 25.0}}}, {"quantity": "shift from the substrate's own line, of a surface atom that the species has changed, in eV", "methods_and_checks": ["Plane-wave PAW DFT in VASP 6.6.1, as the difference of total energies with and without a core hole, corrected on a surface for the hole's periodic images. Each functional takes the same structure, which r²SCAN+rVV10 in our DFT code relaxed, mostly from a learned potential's proposal. Each element's binding energies are tied to one measured line, so the functionals' agreement on their size shows little, and it's their changes between members that test them. The runs have a frozen core, and on our test molecules r²SCAN's 2p shifts of Al, Si, P and S were on average 6 to 7% larger than all-electron PySCF's, by up to 0.6 eV, and some metals' were off by as large a share or more. A small shift whose initial- and final-state parts nearly cancel can be off by a larger one. A member with unlike atoms of an element gives the sort that its note names. Unless the quantity names an element, that atom can be of another element from one member to the next, as the one that binds comes first. Outside metals each face has its own zero, its vacuum level, so a change of binding energy between faces includes that of their potentials, and spectra wouldn't show it as it stands. Members can differ in their site and coverage, and their own records have the known errors."], "members": [{"member": "Zr(NMe2)4", "note": "4f7/2 of surface Hf bonded to 6 O, and to N of the species; its sort is unchecked against measurements", "r²SCAN": -0.05, "HSE06": -0.02, "PBEsol": -0.07}, {"member": "Sn(NMe2)4", "note": "4f7/2 of surface Hf bonded to 6 O, and to N of the species; its sort is unchecked against measurements", "r²SCAN": 0.15, "HSE06": 0.18, "PBEsol": 0.12}, {"member": "Hf(NMe2)4", "note": "4f7/2 of surface Hf bonded to 6 O, and to N of the species; its sort is unchecked against measurements", "r²SCAN": -0.03, "HSE06": 0.0, "PBEsol": -0.06}], "agreement": {"margin": 0.1, "all methods": {"on_each_member's_sign": {"agree": 1, "disagree": 0, "too_close_to_tell": 2}, "on_each_pair's_order": {"agree": 2, "disagree": 0, "too_close_to_tell": 1}}, "HSE06 against r²SCAN": {"on_each_member's_sign": {"agree": 1, "disagree": 0, "too_close_to_tell": 2}, "on_each_pair's_order": {"agree": 2, "disagree": 0, "too_close_to_tell": 1}, "mean_difference": 0.03, "mean_absolute_difference_as_percent_of_the_mean_size": null, "mean_absolute_difference_in_changes_between_members_as_percent_of_their_mean_size": 0.0}, "PBEsol against r²SCAN": {"on_each_member's_sign": {"agree": 1, "disagree": 0, "too_close_to_tell": 2}, "on_each_pair's_order": {"agree": 2, "disagree": 0, "too_close_to_tell": 1}, "mean_difference": -0.0267, "mean_absolute_difference_as_percent_of_the_mean_size": null, "mean_absolute_difference_in_changes_between_members_as_percent_of_their_mean_size": 5.0}}}]}